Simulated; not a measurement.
{"series": "Defects between the atoms in InP, at a charge of +2, as scatterers of heat", "what_changes": "the guest", "about": "These values are gathered from the members' own records, and the series may have further members that aren't given here. A pair of members is compared in the methods that have both. The methods disagree on it if two put it in opposite orders, each by more than any stated margin, and it's otherwise too close to tell if one is within that margin. Signs are counted likewise. A percentage is null where the mean size is within the margin. Agreement between methods doesn't show that they're right.", "quantities": [{"quantity": "the thermal resistivity that 1e20 defects per cm³ add at 300 K, in m K/kW", "methods_and_checks": ["Each value is from VASP's force constants in that method, our T-matrix for one defect, and phono3py's Boltzmann equation, with our own sum over the three lowest branches. HSE06 and PBEsol take part of their force constants from r²SCAN, so the three aren't independent. Scattering by free carriers is left out, and for dopants that give them the measured added resistivity is typically four times r²SCAN's. For other impurities r²SCAN's is typically off by a factor of 1.6, either way. Both missed our pass mark of 1.5. Defects nearly always lower the conductivity, so the tally of signs says little here."], "members": [{"member": "C", "r²SCAN": 52.1, "HSE06": 45.4, "PBEsol": 58.1}, {"member": "Mg", "r²SCAN": 16.7, "HSE06": 15.6, "PBEsol": 17.8}, {"member": "Al", "r²SCAN": 21.8, "HSE06": 19.8, "PBEsol": 22.8}, {"member": "Si", "r²SCAN": 21.9, "HSE06": 20.2, "PBEsol": 23.7}], "agreement": {"all methods": {"on_each_member's_sign": {"agree": 4, "disagree": 0}, "on_each_pair's_order": {"agree": 6, "disagree": 0}}, "HSE06 against r²SCAN": {"on_each_member's_sign": {"agree": 4, "disagree": 0}, "on_each_pair's_order": {"agree": 6, "disagree": 0}, "mean_difference": -2.88, "mean_absolute_difference_as_percent_of_the_mean_size": 10.2, "mean_absolute_difference_in_changes_between_members_as_percent_of_their_mean_size": 16.1}, "PBEsol against r²SCAN": {"on_each_member's_sign": {"agree": 4, "disagree": 0}, "on_each_pair's_order": {"agree": 6, "disagree": 0}, "mean_difference": 2.48, "mean_absolute_difference_as_percent_of_the_mean_size": 8.8, "mean_absolute_difference_in_changes_between_members_as_percent_of_their_mean_size": 14.8}}}, {"quantity": "the fall in the conductivity, as a mean over directions, at 300 K with 1e20 defects per cm³, in per cent", "methods_and_checks": ["Each value is from VASP's force constants in that method, our T-matrix for one defect, and phono3py's Boltzmann equation, with our own sum over the three lowest branches. HSE06 and PBEsol take part of their force constants from r²SCAN, so the three aren't independent. Scattering by free carriers is left out, and for dopants that give them the measured added resistivity is typically four times r²SCAN's. For other impurities r²SCAN's is typically off by a factor of 1.6, either way. Both missed our pass mark of 1.5. Defects nearly always lower the conductivity, so the tally of signs says little here."], "members": [{"member": "C", "r²SCAN": 76.8, "HSE06": 76.1, "PBEsol": 75.3}, {"member": "Mg", "r²SCAN": 51.5, "HSE06": 52.3, "PBEsol": 48.3}, {"member": "Al", "r²SCAN": 58.0, "HSE06": 58.1, "PBEsol": 54.4}, {"member": "Si", "r²SCAN": 58.2, "HSE06": 58.6, "PBEsol": 55.5}], "agreement": {"margin": 1.0, "all methods": {"on_each_member's_sign": {"agree": 4, "disagree": 0}, "on_each_pair's_order": {"agree": 5, "disagree": 0, "too_close_to_tell": 1}}, "HSE06 against r²SCAN": {"on_each_member's_sign": {"agree": 4, "disagree": 0}, "on_each_pair's_order": {"agree": 5, "disagree": 0, "too_close_to_tell": 1}, "mean_difference": 0.15, "mean_absolute_difference_as_percent_of_the_mean_size": 0.8, "mean_absolute_difference_in_changes_between_members_as_percent_of_their_mean_size": 6.3}, "PBEsol against r²SCAN": {"on_each_member's_sign": {"agree": 4, "disagree": 0}, "on_each_pair's_order": {"agree": 5, "disagree": 0, "too_close_to_tell": 1}, "mean_difference": -2.75, "mean_absolute_difference_as_percent_of_the_mean_size": 4.5, "mean_absolute_difference_in_changes_between_members_as_percent_of_their_mean_size": 8.9}}}]}